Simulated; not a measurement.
{"property": "capture of carriers at a defect's level", "host": "Hf₀.₅Zr₀.₅O₂ in hafnia's polar orthorhombic form, with Hf and Zr in alternate (001) planes", "formula": "HfZrO4", "space_group": "Pc", "defect": "C on a site of O next to Ti on a site of Hf", "symbol": "C_O–Ti_Hf", "level": "(-1/-2)", "lies_on": "site 4 of O's 4 kinds (2 Hf and 2 Zr at a mean 2.19 Å in the crystal)", "method": "Every value is calculated by DFT, and not measured, in our plane-wave PAW DFT code. Each is under its method's name: the screened hybrid HSE06; DD-r²SCAN, which is r²SCAN with a share of 1/ε∞ = 0.205 of unscreened exact exchange; the middle-range hybrid HISS; or plain r²SCAN, whose gap is too narrow. The cell has 144 sites, on r²SCAN's lattice, with one mean-value k-point and smooth cutoffs centred on 510 eV (HSE06 and HISS) and 540 eV (DD-r²SCAN and r²SCAN). Each charge's start came from a search of many sites, shapes and spins in r²SCAN and HSE06, on an earlier build. HSE06 relaxed those starts. To find two states that a downhill path joins, one charge's structure is then given the other charge and relaxed. Each method relaxed both states at those spins, and followed each along the line through the minima, with closed shells kept unpolarised. Lower electronic states were searched for at both minima's structures, and not at the other points. The points take a looser SCF tolerance than the default, which moved a test's energy by under 0.2 meV. Where the carrier leaves its orbital on the defect, the difference of the two curves is extended as a straight line. Levels have Kumagai and Oba's correction (Phys. Rev. B 89, 195205), and count from that method's own band edges. The ions beyond the cell are added, as a second vibration that a point charge displaces, to the relaxation energies, Huang–Rhys factors, light, barriers and cross-sections. Cross-sections follow Alkauskas, Yan and Van de Walle (Phys. Rev. B 90, 075202), on each method's anharmonic curves. All take HSE06's electron–phonon coupling with the bands within 26 meV of the edge, uncorrected for the cell's charge, and a point charge's Sommerfeld factor at HSE06's harmonic mean mass. That analysis is by our own code. There is no spin–orbit coupling, dispersion term, vibrational entropy or narrowing of the gap by vibrations.", "lab_check": {"result": "This kind missed most of the marks that were set before it was compared with measurements. Only its levels passed. The figures are HSE06's, mostly for Si, Ge and GaN, and no gate oxide or silicon nitride was checked.", "levels": "Passed in HSE06 and DD-r²SCAN, and missed in the other two. 55 of 57 were found, and missed by 0.13 eV on average (10% of the gap), and by up to 0.67. DD-r²SCAN's missed by 0.13, HISS's by 0.18 and r²SCAN's by 0.28. Differences within a host missed by 0.14 eV, which is 90% of their mean size, though those over 0.2 eV had the right sign in 93% of pairs. The only three in oxides (Ga₂O₃ and ZnO) were all about 0.4 eV too shallow (34 to 71% of their depth). HSE06's gaps of GaN and AlN are 8% too narrow, and the other hybrids' 5 to 16% too wide. Oxides' gaps may be further off.", "relaxation_energies": "Missed. 20 were too large by 0.17 eV on average (53% of the measured mean), as an offset and not a factor, and the other hybrids' were larger still. In GaN about 0.07 eV of that comes from how the measured ones are defined. Changes within a host were good to 28%, and those over 0.1 eV had the right sign in 96% of pairs. Ten phonon energies were 37% too low, largely as they leave out the ions beyond the cell.", "light": "Missed. All 16 energies were too low, by 0.45 eV on average (17%; DD-r²SCAN's missed by 12% and HISS's by 11%) and by up to 1.3 in ZnO, though changes over 0.2 eV within a host all had the right sign. Ten widths in GaN were within 11% on average, but their order was unreliable.", "cross_sections": "Missed badly. 30 of 44 got a value. The 16 that release under three times their relaxation energy were off by a median factor of 10, and by up to 10⁵. The other 14 were off by a median factor of about 6,000, and by up to 10¹⁰ or more, nearly all too low, as were all 7 at attractive centres.", "barriers": "Missed. The cross-sections' own had a value for only 11, which missed by 0.02 eV on average, or as much as their size. Of the 16 classical barriers on the curves, 8 were under 0.1 eV, and the rest were 0.12 to 2.3 eV. So a high barrier or a small cross-section here doesn't show that the real capture is slow."}, "known_error": "A random sample, of 69 levels of 25 defects, was repeated in HSE06 in a cell about twice as large, at one k-point. In gaps over 2 eV the levels moved by 0.3% of the gap on average, the relaxation energies by 1.5% of their mean and the barriers by 5% of theirs. In narrower gaps those were 1.3%, 7% and 27%, the last mostly in a few cases. Cross-sections typically moved under twofold, but at worst by over 10⁵ (in Ge). By the later, fuller set of those repeats, about one in nine distances between the minima, and one in seven Huang–Rhys factors, moved by 10% or more. Searching 26 crossings in all coordinates changed their barriers by about 20% of their mean, and lowered 5 by over 0.1 eV. In a small cell, VASP's HSE06 repeated 172 sums of the two relaxation energies to 0.3% of their mean in the wider gaps, and to 0.5% in the narrower. In one more it ended in another electronic state, and was 55% higher. A barrier that rests on an extended curve is rough. Searching 61 defects again, with three times the random moves, found a lower state at 7 of their 183 stable charges (4%).", "definitions": "Q is the mass-weighted distance along the straight line from the higher charge's minimum (x = 0) to the lower's (x = 1). A charge's relaxation energy is its energy at the other's structure above its own minimum. Its phonon energy is from the cell's curvature along Q about that minimum, and its Huang–Rhys factor counts the phonons in its relaxation. A barrier on the curves is the least classical energy at which the two states meet, with the carrier at its band's edge. Tunnelling or a crossing off the line can make a real activation energy far lower, and a repulsive centre's field adds to it. Marcus's is (released − λ)²/4λ, for the mean relaxation energy λ, where the two are within twofold. A capture is inverted if it releases more than the final charge's relaxation energy. Light's energies are vertical ones, between the level and that band's edge. They're given where they lie in the gap and both charges keep the carrier on the defect, and don't show that it glows. A width is at half height, for a Gaussian. It takes one vibration along the line for all those in the cell, and so is narrower than they would give wherever soft and stiff ones both take part. A cross-section is for direct capture by many phonons alone, into one final structure, and is the coefficient over √(3kT/m), with the density-of-states mass. It leaves out capture through excited or hydrogen-like states, other vibrations, Auger capture and light, so a real one can be far larger. The carrier is taken to be in its band, though many oxides trap holes by themselves. A host's atom between the sites, with an empty site beside it, has sometimes just swung aside by about 1 Å, with its bonds whole. A small v is a vacancy.", "notes_with_values_in_HSE06_unless_they_name_another_method": ["In this host HSE06 traps a hole with no defect, about 0.35 eV from its band's edge. So a defect binds one only by as much as its level is deeper than that.", "Some of these results are doubtful; see the notes after them."], "band_gap_eV": {"HSE06": 5.62, "DD-r²SCAN": 6.33, "HISS": 6.49, "r²SCAN": 4.47}, "level_above_valence_band_eV": {"HSE06": 2.85, "DD-r²SCAN": 3.3, "HISS": 3.53, "r²SCAN": 2.16}, "distance_between_the_minima_u½Å": {"HSE06": 2.44, "DD-r²SCAN": 2.44, "HISS": 2.44, "r²SCAN": 2.31}, "longest_move_of_an_atom_Å": {"HSE06": 0.19, "DD-r²SCAN": 0.19, "HISS": 0.19, "r²SCAN": 0.17}, "part_of_each_relaxation_energy_from_ions_beyond_the_cell_eV": 0.29, "states": [{"charge": -1, "net_spin_μB": 1, "structure_in_HSE06": "One C lies on a 4-fold site of O, with 1 Ti at 1.95 Å, 2 Zr at 2.26 to 2.29 Å, 1 Hf at 2.32 Å and 7 O at 2.48 to 2.83 Å. One Ti lies on a 7-fold site of Hf, with 6 O at 1.94 to 2.31 Å and 1 C at 1.95 Å. Those two atoms are 1.95 Å apart.", "relaxation_energy_eV": {"HSE06": 1.08, "DD-r²SCAN": 1.11, "HISS": 1.18, "r²SCAN": 0.99}, "phonon_energy_meV": {"HSE06": 34, "DD-r²SCAN": 34, "HISS": 36, "r²SCAN": 33}, "Huang_Rhys_factor": {"HSE06": 27.0, "DD-r²SCAN": 28.0, "HISS": 29.0, "r²SCAN": 24.0}}, {"charge": -2, "net_spin_μB": 0, "structure_in_HSE06": "One C lies on a 4-fold site of O, with 1 Ti at 1.85 Å, 2 Zr at 2.16 to 2.23 Å, 1 Hf at 2.22 Å and 6 O at 2.63 to 2.80 Å. One Ti lies on a 7-fold site of Hf, with 1 C at 1.85 Å and 6 O at 2.04 to 2.49 Å. Those two atoms are 1.85 Å apart.", "relaxation_energy_eV": {"HSE06": 1.09, "DD-r²SCAN": 1.12, "HISS": 1.18, "r²SCAN": 1.0}, "phonon_energy_meV": {"HSE06": 34, "DD-r²SCAN": 35, "HISS": 36, "r²SCAN": 34}, "Huang_Rhys_factor": {"HSE06": 27.0, "DD-r²SCAN": 27.0, "HISS": 28.0, "r²SCAN": 24.0}}], "electron_capture": {"reaction": "C_O–Ti_Hf(-1) + e⁻ → C_O–Ti_Hf(-2)", "centre": "repulsive", "energy_released_eV": {"HSE06": 2.77, "DD-r²SCAN": 3.04, "HISS": 2.97, "r²SCAN": 2.31}, "Marcus's_barrier_eV": {"HSE06": 0.66, "DD-r²SCAN": 0.83, "HISS": 0.67, "r²SCAN": 0.43}, "emitted_light_eV": {"HSE06": 1.68, "DD-r²SCAN": 1.92, "HISS": 1.78, "r²SCAN": 1.31}, "its_width_at_0_K_eV": {"HSE06": 0.53, "DD-r²SCAN": 0.53, "HISS": 0.55, "r²SCAN": 0.51}, "absorbed_light_that_frees_the_carrier_eV": {"HSE06": 3.85, "DD-r²SCAN": 4.14, "HISS": 4.14, "r²SCAN": 3.3}, "direct_multiphonon_cross_section_at_300_K_cm²": {"HSE06": 4.4e-24, "DD-r²SCAN": "under 1e-24", "HISS": 2.1e-24, "r²SCAN": 6e-22}, "in_HSE06": {"coupling_eV_per_u½Å": 0.0077, "coupling_taken_at": "C_O–Ti_Hf(-2)", "Sommerfeld_factor_at_300_K": 0.015, "coefficient_at_300_K_cm³_per_s": 3.8e-17, "cross_section_cm²": {"150 K": "under 1e-24", "450 K": 9e-23}, "its_activation_energy_near_300_K_eV": 0.18}}, "hole_capture": {"reaction": "C_O–Ti_Hf(-2) + h⁺ → C_O–Ti_Hf(-1)", "centre": "attractive", "energy_released_eV": {"HSE06": 2.85, "DD-r²SCAN": 3.3, "HISS": 3.53, "r²SCAN": 2.16}, "barrier_rests_on_an_extended_curve_in": "HSE06, DD-r²SCAN, HISS and r²SCAN", "Marcus's_barrier_eV": {"HSE06": 0.71, "DD-r²SCAN": 1.07, "HISS": 1.17, "r²SCAN": 0.34}, "emitted_light_eV": {"HSE06": 1.77, "DD-r²SCAN": 2.19, "HISS": 2.35, "r²SCAN": 1.17}, "its_width_at_0_K_eV": {"HSE06": 0.52, "DD-r²SCAN": 0.53, "HISS": 0.55, "r²SCAN": 0.5}, "absorbed_light_that_frees_the_carrier_eV": {"HSE06": 3.94, "DD-r²SCAN": 4.41, "HISS": 4.71, "r²SCAN": 3.16}, "doubts_on_the_cross_section": "An attractive centre often captures much faster through its hydrogen-like states.", "direct_multiphonon_cross_section_at_300_K_cm²": {"HSE06": 8.1e-22, "DD-r²SCAN": "under 1e-24", "HISS": "under 1e-24", "r²SCAN": 2.8e-18}, "in_HSE06": {"coupling_eV_per_u½Å": 0.0062, "coupling_taken_at": "C_O–Ti_Hf(-1)", "Sommerfeld_factor_at_300_K": 18.0, "coefficient_at_300_K_cm³_per_s": 6e-15, "cross_section_cm²": {"150 K": 1.2e-22, "450 K": 8e-21}, "its_activation_energy_near_300_K_eV": 0.12}}, "agreement_between_methods": {"the_level_lies": {"in the gap's upper half": "HSE06, DD-r²SCAN and HISS", "in the gap's lower half": "r²SCAN"}, "the_lower_barrier_on_the_curves_is": {"the electron's": "HSE06, DD-r²SCAN and HISS", "the hole's": "r²SCAN"}, "the_electron's_capture_is": {"inverted": "HSE06, DD-r²SCAN, HISS and r²SCAN"}, "the_hole's_capture_is": {"inverted": "HSE06, DD-r²SCAN, HISS and r²SCAN"}, "range_of_λ_among_the_hybrids_as_percent_of_its_mean": 8}, "atoms_in_HSE06": {"orbital_that_takes_the_carrier": "By Löwdin's projections at x = 0.5 and one k-point, which can make like atoms differ, it has 48% on C1 (mostly p), 10% on Ti1 (mostly d), 9% on Zr1 (mostly d) and 6% on Hf1 (mostly d), and 2% on the half of the atoms that is furthest from the defect.", "bonds_and_near_distances_that_change_most_Å_from_-1_to_-2": ["O4–Ti1 2.190 → 2.375", "O6–Ti1 2.314 → 2.491", "O5–Ti1 2.257 → 2.134", "Hf1–C1 2.324 → 2.220", "Zr1–C1 2.256 → 2.157", "O1–Ti1 1.943 → 2.041"], "columns": "atom | place at x = 0, in Å from the defect's middle | move to x = 1, in Å | moments at x = 0 and 1, in μB | Bader charges likewise", "nearest_atoms": ["C1 | -0.67 -0.41 0.58 | -0.02 -0.09 0.02 | 0.54 0.00 | -1.39 -1.70", "Ti1 | 0.67 0.41 -0.58 | -0.05 -0.07 0.17 | 0.01 0.00 | 2.26 2.17", "O2 | 1.66 -0.91 -1.83 | 0.00 -0.03 0.01 | 0.00 0.00 | -1.37 -1.39", "O3 | 1.19 1.41 1.16 | 0.04 0.04 0.02 | 0.04 0.00 | -1.33 -1.34", "O4 | 2.44 1.45 -1.35 | 0.01 0.04 -0.06 | 0.00 0.00 | -1.36 -1.35", "Zr1 | 0.35 -1.94 1.89 | -0.04 0.04 0.01 | 0.09 0.00 | 2.63 2.58", "O5 | 1.97 -0.94 0.67 | 0.00 0.03 0.00 | 0.01 0.00 | -1.36 -1.36", "Zr2 | -2.33 0.41 1.92 | 0.06 -0.04 -0.01 | 0.04 0.00 | 2.65 2.62", "O6 | -0.95 -0.63 -1.87 | -0.05 -0.06 -0.13 | 0.07 0.00 | -1.34 -1.36", "Hf1 | -1.96 -1.96 -0.57 | 0.03 0.06 -0.02 | 0.09 0.00 | 2.71 2.69", "O7 | -0.92 -0.58 3.20 | -0.01 -0.01 0.06 | 0.03 0.00 | -1.39 -1.39", "O8 | -1.44 -2.97 1.21 | 0.00 -0.03 -0.01 | 0.00 0.00 | -1.37 -1.37"]}, "curves_in_HSE06": {"columns": "x | Q in u½Å | the cell's energy in eV above its own minimum, of C_O–Ti_Hf(-1) | of C_O–Ti_Hf(-2). Brackets mark a point that the curve leaves out, as one charge's electrons are changing their state there or before it, and a dash one that wasn't obtained.", "points": ["-1.77 | -4.31 | 2.604 | (5.656)", "-1.30 | -3.19 | 1.405 | 4.040", "-0.86 | -2.10 | 0.604 | 2.689", "-0.42 | -1.02 | 0.142 | 1.595", "0.00 | 0.00 | 0.000 | 0.807", "0.25 | 0.61 | 0.050 | 0.458", "0.50 | 1.22 | 0.199 | 0.206", "0.75 | 1.83 | 0.447 | 0.052", "1.00 | 2.44 | 0.793 | 0.000", "1.41 | 3.45 | 1.574 | 0.144", "1.84 | 4.49 | (2.604) | 0.606", "2.27 | 5.54 | – | 1.406", "2.71 | 6.62 | – | 2.606"]}, "host_crystal": {"primitive_cell_Å": ["0.0000 5.0511 0.0000", "-0.0077 0.0000 5.0781", "5.2654 0.0000 -0.0080"], "supercell_matrix": [[-2, 1, -1], [1, -2, -1], [-1, -2, 1]], "nearest_image_Å": 12.5, "means_over_directions_in_r²SCAN": {"optical_permittivity": 4.88, "static_permittivity": 23.6, "mean_longitudinal_optical_phonon_meV": 83}, "masses_of_one_band_and_valley_in_HSE06": {"electron": {"density_of_states": 1.8, "harmonic_mean": 1.8}, "hole": {"density_of_states": 2.5, "harmonic_mean": 1.7}}}, "notes_on_the_results": {"notes_with_values_in_HSE06_unless_they_name_another_method": ["This C_O–Ti_Hf(-1) lies 0.16 eV above the lowest that was found at that charge, which lies on site 2 of O's 4 kinds (2 Hf and 1 Zr at a mean 2.11 Å in the crystal). The level between the two charges' lowest states, which needs a change of site, is at 3.00 eV from the valence band's edge.", "C_O–Ti_Hf(-1) is never the lowest charge (a negative U), by at least 0.31 eV: +2 and -2 are equal at 3.31 eV from the valence band's edge, though their lowest states and its own aren't all on one kind of site."]}, "run_times": ["HSE06 relaxation and search for lower electronic states in our DFT code, 4 runs (144 atoms): 38 to 40 s each on one H100.", "HSE06 in our DFT code: both charges' relaxations, the points of both curves, and the searches for lower electronic states (144 atoms): 254 s on one H100.", "HSE06 relaxation of the perfect supercell, and band edges in the primitive cell, in our DFT code (144 atoms): 24 s on one H200.", "HSE06 electron–phonon couplings with the band edges in our DFT code (144 atoms): 142 s on one H100.", "DD-r²SCAN in our DFT code: both charges' relaxations, the points of both curves, and the searches for lower electronic states (144 atoms): 281 s on one H100.", "DD-r²SCAN relaxation of the perfect supercell, and band edges in the primitive cell, in our DFT code (144 atoms): 24 s on one H200.", "HISS in our DFT code: both charges' relaxations, the points of both curves, and the searches for lower electronic states (144 atoms): 303 s on one H100.", "HISS relaxation of the perfect supercell, and band edges in the primitive cell, in our DFT code (144 atoms): 34 s on one H200.", "r²SCAN in our DFT code: both charges' relaxations, the points of both curves, and the searches for lower electronic states (144 atoms): 962 s on 32 vCPUs (Intel Xeon 6975P-C).", "r²SCAN relaxation of the perfect supercell, and band edges in the primitive cell, in our DFT code (144 atoms): 17 s on 32 vCPUs (AMD EPYC)."]}